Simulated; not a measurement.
{"formula": "LaZnTl", "space_group": "P6_3/mmc", "property": "magnetic moments under pressure", "method": {"name": "r²SCAN, from cells of slightly less and more volume with the shape and atoms relaxed, at 0 K", "program": "dft", "known_error": "In our tests of r²SCAN on three strongly magnetic metals, the net moment's fall with pressure was within 12% of the measured one in two of them, but three times too small in YFe₂, and in 29 crystals whose d ln m/d ln V was 1 or more, another meta-GGA found no magnetic order in half, and typically differed by a factor of two in the rest."}, "notes": ["The values leave out spin–orbit coupling.", "The remaining notes are on the crystal's structure and ground state.", "A real form can lie above another if it is made at high pressure or temperature. DFT can also misrank two forms, as r²SCAN puts rutile above anatase, and hcp Co above bcc."], "caution": "The crystal's structure or ground state is in some doubt; see the notes after the results.", "structure": {"cell": {"a": 4.763, "c": 8.003}, "sites": [["La", "2a", 0, 0, 0], ["Zn", "2c", "1/3", "2/3", 0.25], ["Tl", "2d", "1/3", "2/3", 0.75]], "relaxed_in": "r²SCAN", "starting_structure": "a calculated one from the Materials Project"}, "values": {"log_moment_slope_with_log_volume": -2.36, "hydrostatic_bulk_modulus_GPa": 56.8}, "ground_state": {"method": "r²SCAN", "program": "dft", "energy_above_hull_meV_per_atom": 45, "magnetic_order": "ferromagnetic", "kind_of_order_is_decided_in_this_method": false}, "notes_on_the_results": {"notes": ["With 2% less and more volume (steps of 0.02 in ln V), and the shape and atoms relaxed, in the same magnetic order, the pressure changes by +1.19 and −1.09 GPa, which is a bulk modulus of 56.8 GPa. Each 1% of volume changes a by 0.21% and c by 0.58%.", "The integral of the spin density's size, which is 0.06 μB per atom, changes by +4.52% when squeezed and by −4.91% when stretched, so d ln m/d ln V is −2.36. The net moment changes by +0.007 and −0.007 μB per formula unit.", "The remaining notes are on the crystal's structure and ground state.", "The crystal lies 45 meV per atom above another structure of this formula, one from OQMD in space group P6_3mc.", "DFT often gives a metal weak moments that the real one lacks, so this one's may not be real."]}, "run_times": {"this_property": ["r²SCAN relaxation in a fixed cell, 5 runs (6 atoms, 726 k-points, spin-polarised, 1 step): 12 to 15 s each on 16 vCPUs (AMD EPYC), summing to 64 s."]}}